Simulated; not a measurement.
{"formula": "NaTl3F6", "space_group": "Fm-3m", "property": "effective masses", "method": {"name": "r²SCAN without spin–orbit coupling or phonons, as the bare bands' conductivity masses, averaged over each edge's carriers at 300 K", "program": "The DFT code and BoltzTraP2 26.3.1", "known_error": "In our tests against HSE06 with spin–orbit coupling, r²SCAN's mean masses were 8% off for the electrons of 12 semiconductors and 13% off for the holes of nine, which were mostly too light."}, "notes": ["The distance to the next band is the least at one k-point, among the states within 0.1 eV of the edge.", "Spin–orbit coupling on its heavy atoms can change the masses markedly.", "The remaining notes are on the crystal's structure and ground state.", "The gap of a halide in r²SCAN is typically 25 to 35% too narrow, by our tests."], "structure": {"cell": {"a": 8.773}, "sites": [["Na", "4a", 0, 0, 0], ["Tl", "4b", 0.5, 0.5, 0.5], ["Tl", "8c", 0.25, 0.25, 0.25], ["F", "24e", 0.2537, 0, 0]], "relaxed_in": "r²SCAN", "starting_structure": "a calculated one from the Materials Project"}, "values": {"electron_mass_mₑ": 1.2, "electron_density_of_states_mass_mₑ": 2.5, "effective_density_of_conduction_states_at_300_K_per_cm3": 1e+20, "conduction_bottom_at": "X", "distance_to_the_next_conduction_band_eV": 1.59, "hole_mass_mₑ": 2.2, "hole_density_of_states_mass_mₑ": 16, "effective_density_of_valence_states_at_300_K_per_cm3": 1.6e+21, "valence_top_at": "X", "distance_to_the_next_valence_band_eV": 0.0}, "ground_state": {"method": "r²SCAN", "program": "dft", "energy_above_hull_meV_per_atom": 0, "magnetic_order": "none"}, "run_times": {"this_property": ["r²SCAN single point with band energies, 2 runs (10 atoms, 4×4×4 k-mesh): 5 s (bands at 20 k-points) and 12 s (bands at 89 k-points) on 4 vCPUs (Intel Xeon).", "r²SCAN single point with band energies, 3 runs (10 atoms, 4×4×4 k-mesh): from 5 s (bands at 246 k-points) to 11 s (bands at 320 k-points) on 16 vCPUs (AMD EPYC), summing to 22 s.", "BoltzTraP2, band interpolation and Boltzmann transport (10 atoms, 3 bands, 335 irreducible k-points): 8 s on 4 vCPUs (Intel Xeon).", "Together these used 7.5 vCPU-minutes."]}}